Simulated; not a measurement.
{"formula": "InGa3N4", "space_group": "Cm", "property": "phonon spectrum", "method": {"name": "harmonic phonons by finite displacements in r²SCAN", "program": "The DFT code for the forces and phonopy 4.13 for the interpolation, with our own scripts for the force constants and sums", "known_error": "In our tests of r²SCAN on insulators without moments, the highest optical frequency at Γ, without any longitudinal shift, was typically 1.3% from the measured one (91 crystals) and the entropy at 298 K 1.2% (62), with nine in ten within about 6 and 4%, but one soft polar mode was 30% too low."}, "notes": ["The force constants are from frozen waves at 14 distinct wavevectors, on a superlattice that is at least 13 Å across.", "The LO–TO splitting is from Born charges and ε∞ found by perturbation theory with r²SCAN.", "The optical frequencies at Γ are without the shift of the longitudinal modes.", "The sums over the modes are given whether or not the crystal survives to each temperature, and leave out anharmonicity and thermal expansion.", "An instability between the calculated wavevectors could be missed, as could a weak one to a uniform strain.", "The Debye temperature is that of a Debye spectrum with the same mean frequency, and can lie far from the usual one, which rests on the sound waves.", "The dispersion's lines are in the reciprocal axes of the conventional cell, and run from Γ up to the wave that doubles the primitive cell. A point with * is interpolated, which is least sure for the lowest branches, and can make a real mode imaginary. At ζ = 0 the longitudinal modes have their shift for that direction.", "Wavevectors q are in the reciprocal axes of the conventional cell.", "The remaining notes are on the crystal's structure and ground state.", "The gap in r²SCAN is typically 20 to 30% too narrow, by our tests."], "structure": {"cell": {"a": 12.063, "b": 3.266, "c": 5.681, "beta": 117.8}, "sites": [["In", "2a", 0, 0, 0], ["Ga", "2a", 0.2459, 0, 0.5812], ["Ga", "2a", 0.4981, 0, 0.5038], ["Ga", "2a", 0.7542, 0, 0.0913], ["N", "2a", 0.1994, 0, 0.1997], ["N", "2a", 0.4265, 0, 0.7427], ["N", "2a", 0.6864, 0, 0.6925], ["N", "2a", 0.9374, 0, 0.2919]], "relaxed_in": "r²SCAN", "starting_structure": "an ordered model of a disordered alloy, made by putting other elements into a structure from the Materials Project or the Crystallography Open Database and relaxing it with the learned potential PET-OMat"}, "values": {"has_imaginary_modes": false, "highest_frequency_cm-1": 715, "optical_frequencies_at_gamma_cm-1": [108, 120, 136, 155, 167, 170, 302, 306, 316, 490, 497, 502, 538, 548, 561, 567, 582, 583, 642, 676, 683], "highest_longitudinal_frequency_at_gamma_cm-1": 715, "frequencies_at_zone_boundary_cm-1": {"q = (1, 0, 0)": [78, 84, 102, 104, 127, 153, 179, 203, 214, 231, 280, 291, 489, 496, 535, 543, 548, 564, 588, 618, 624, 663, 686, 711], "q = (0, 0, 1/2)": [85, 96, 118, 120, 149, 163, 173, 200, 208, 223, 267, 282, 502, 529, 535, 548, 559, 569, 577, 599, 656, 672, 681, 701], "q = (1, 0, 1/2)": [88, 99, 115, 121, 144, 165, 167, 203, 213, 227, 267, 277, 502, 509, 535, 555, 562, 574, 581, 614, 636, 665, 684, 710], "q = (1/2, 1/2, 1/2)": [107, 125, 140, 158, 169, 172, 184, 216, 278, 291, 310, 315, 506, 533, 541, 570, 582, 585, 598, 623, 631, 656, 672, 677], "q = (1/2, 1/2, 0)": [118, 141, 159, 171, 184, 200, 206, 214, 264, 275, 282, 295, 522, 535, 560, 570, 586, 610, 612, 628, 643, 652, 664, 672]}, "dispersion_cm-1": {"(ζ, 0, 0)": {"ζ = 0": [0, 0, 0, 108, 120, 136, 155, 167, 170, 303, 306, 316, 492, 497, 538, 548, 560, 561, 580, 583, 642, 655, 683, 712], "ζ = 1/4*": [27, 27, 58, 107, 119, 138, 151, 172, 174, 298, 303, 313, 492, 497, 538, 547, 554, 561, 584, 588, 641, 656, 683, 713], "ζ = 1/2": [52, 52, 105, 111, 116, 142, 146, 176, 190, 283, 295, 304, 491, 496, 537, 545, 549, 562, 586, 600, 637, 659, 684, 713], "ζ = 3/4*": [70, 73, 102, 110, 132, 145, 173, 178, 206, 257, 285, 295, 490, 496, 535, 543, 548, 563, 587, 610, 630, 662, 686, 712], "ζ = 1": [78, 84, 102, 104, 127, 153, 179, 203, 214, 231, 280, 291, 489, 496, 535, 543, 548, 564, 588, 618, 624, 663, 686, 711]}, "(0, ζ, 0)": {"ζ = 0": [0, 0, 0, 109, 120, 136, 155, 167, 170, 302, 306, 316, 490, 502, 516, 548, 561, 567, 582, 582, 642, 676, 683, 691], "ζ = 1/4*": [85, 91, 128, 140, 149, 171, 183, 210, 218, 281, 292, 301, 501, 512, 539, 554, 576, 589, 609, 627, 636, 665, 669, 686], "ζ = 1/2": [119, 139, 159, 169, 181, 204, 210, 216, 252, 272, 290, 297, 522, 536, 555, 570, 589, 611, 611, 626, 640, 654, 664, 671], "ζ = 3/4*": [117, 128, 144, 149, 169, 186, 207, 221, 229, 246, 264, 270, 506, 542, 548, 571, 581, 586, 605, 614, 639, 660, 677, 687], "ζ = 1": [78, 84, 102, 104, 127, 153, 179, 203, 214, 231, 280, 291, 489, 496, 535, 543, 548, 564, 588, 618, 624, 663, 686, 711]}, "(0, 0, ζ)": {"ζ = 0": [0, 0, 0, 108, 120, 136, 155, 167, 170, 303, 306, 316, 497, 502, 531, 538, 548, 567, 581, 583, 641, 673, 678, 702], "ζ = 1/8*": [28, 30, 57, 110, 127, 138, 154, 170, 170, 298, 301, 312, 497, 505, 535, 538, 549, 566, 583, 583, 644, 673, 679, 701], "ζ = 1/4*": [56, 57, 111, 113, 133, 151, 152, 168, 180, 281, 289, 301, 499, 513, 538, 545, 551, 565, 581, 588, 649, 673, 680, 701], "ζ = 3/8*": [77, 82, 117, 127, 149, 158, 165, 176, 194, 253, 275, 288, 501, 523, 536, 550, 556, 567, 579, 595, 654, 672, 681, 701], "ζ = 1/2": [85, 96, 118, 120, 149, 163, 173, 200, 208, 223, 267, 282, 502, 529, 535, 548, 559, 569, 577, 599, 656, 672, 681, 701]}}, "density_of_states": {"bin_width_cm-1": 40, "percent_of_modes": [0, 1, 6, 12, 11, 6, 7, 7, 0, 0, 0, 0, 5, 10, 12, 9, 10, 4]}, "mean_frequency_cm-1": 394, "mean_frequency_by_element_cm-1": {"In": 176, "Ga": 231, "N": 570}, "debye_temperature_of_the_mean_frequency_K": 755, "widest_gap_cm-1": 173, "branch_groups": [{"branches": 12, "range_cm-1": [0, 316], "kinetic_energy_percent": {"Ga": 70, "In": 24}}, {"branches": 12, "range_cm-1": [489, 715], "kinetic_energy_percent": {"N": 94}}], "zero_point_energy_meV_per_atom": 73.2, "vibrational_free_energy_meV_per_atom": {"50 K": 73, "100 K": 72, "200 K": 64, "298 K": 49, "600 K": -31, "1000 K": -192}, "vibrational_entropy_J_per_K_mol_atoms": {"50 K": 0.9, "100 K": 4.2, "200 K": 11.4, "298 K": 17.8, "600 K": 32.3, "1000 K": 44.3}, "isochoric_heat_capacity_J_per_K_mol_atoms": {"50 K": 2.5, "100 K": 7.3, "200 K": 13.9, "298 K": 18.1, "600 K": 22.8, "1000 K": 24.1}, "isochoric_specific_heat_at_298_K_J_per_g_K": 0.381, "mean_on_site_force_constant_N_per_m": {"In": 304, "Ga": 271, "N": 281}, "rms_displacement_along_one_axis_at_298_K_Å": {"In": 0.064, "Ga": 0.061, "N": 0.066}, "rms_displacement_along_one_axis_at_0_K_Å": {"In": 0.033, "Ga": 0.036, "N": 0.05}, "rms_displacement_by_axis_at_298_K_Å": {"In": {"a": 0.065, "b": 0.065, "c": 0.064}, "Ga": {"a": 0.061, "b": 0.061, "c": 0.061}, "N": {"a": 0.066, "b": 0.066, "c": 0.066}}}, "ground_state": {"method": "r²SCAN", "program": "dft", "energy_above_hull_meV_per_atom": 55, "magnetic_order": "none"}, "notes_on_the_results": {"notes": ["The zone's boundary is listed only where a wave doubles the cell. The softest mode there has 73% of its kinetic energy on In and 17% on Ga, and moves the atoms mostly along b. In moves furthest."]}, "run_times": {"this_property": ["r²SCAN single point, 33 runs (8 atoms, 256 k-points): 13 to 22 s each on 4 vCPUs (AMD EPYC), summing to 8.3 min.", "r²SCAN single point, 250 runs: from 6 s (16 atoms, 128 k-points) to 36 s (32 atoms, 64 k-points) on 16 vCPUs (AMD EPYC), summing to 79 min.", "r²SCAN DFPT permittivity and Born charges with their ground state (8 atoms, 240 k-points, 1,080-point k-mesh for the density and further k-points of its own for the field's response): 42 s on 16 vCPUs (AMD EPYC).", "phonopy, phonon spectrum and thermal properties from given force constants (8 atoms): 4 s on 4 vCPUs (AMD EPYC).", "phonopy, phonon density of states from given force constants (8 atoms): 2 s on 4 vCPUs (AMD EPYC).", "phonopy, phonon dispersion from given force constants (8 atoms): 2 s on 4 vCPUs (AMD EPYC).", "Together these used 22 vCPU-hours."]}}